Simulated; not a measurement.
{"material": "amorphous Hf₀.₈Sc₀.₂O₁.₃₈N₀.₃₅ on GaN", "family": "amorphous insulators on GaN and silicon carbide", "design": {"channel": "GaN", "host": "Hf", "guest": "Sc", "share": 0.2, "nitrogen": 0.2}, "what": "one periodic stack of amorphous Hf₀.₈Sc₀.₂O₁.₃₈N₀.₃₅ and GaN(0001), with two interfaces", "formula": "Ga120Hf32Sc8H18N136O61", "method": "Quenched from the melt with the learned potential PET-MAD, and partly relaxed in r²SCAN with the channel's inner planes held. The barriers use this stack's line-up, HSE06 edges for the channel, and dielectric-dependent PBE0 edges for the vibrating glass. The channel is two mirrored halves, whose backs are capped with hydrogen and face each other across a gap.", "check_against_measurements": {"summary": "Barriers for holes were compared with 18 photoemission values from three groups, mostly of simple oxides on GaN. A change of insulator within one group's values was 0.63 eV off, against 1.03 eV for predicting no change, but among the metal oxides alone it was hardly better than predicting no change. Barriers for electrons failed the same check (1.6 eV off, no better than no change), and oxynitrides, the interface's own dipole and the other properties are unchecked.", "properties": {"barrier for holes": {"bar": "missed, with an error in a change of 0.63 eV, where 0.5 was allowed and predicting no change gives 1.03", "least_change_taken_as_resolved": "0.65 eV"}}, "failed": {"barrier for electrons": "an error in a change of 1.63 eV, against a bar of 0.50 and 1.60 for predicting no change"}}, "known_limit": "Against 12 measured cases on GaN and SiC, ten of this method's conduction edges were within about 0.8 eV, as often high as low. MgO's was about 3 eV too low, and that of an oxide of Al and Ti 1.5 eV too high. So a change in the barrier for electrons between insulators was no better than predicting none.", "caveats": ["By our own rule, a cell is partly crystallised if its cations' strongest Bragg peak is over half a perfect crystal's. Glassy ones have 0.15 to 0.4 of it, and some lie between.", "The hybrid's gaps of these glasses can miss those of real films by about 2 eV either way. Silica's is 9.9 eV against a measured 8.9 (Afanas'ev and Stesmans, 2000), and MgO's barriers on GaN are 2.3 eV for holes and 0.1 for electrons, against a measured 1.2 and 2.8 (Supardan and colleagues, 2019)."], "against_photoemission": "This very pair wasn't compared. In the check's HfO₂ on GaN, the barrier for holes is 0.31 eV above the median of 2 series of measurements (whose values span 1.3 eV). Nitrogen moves the valence edge, and this design may miss by another amount.", "quench_ps": 13.8, "partly_crystallised": false, "strongest_bragg_peak_of_the_cations": 0.244, "barriers_ev": {"electrons": 1.183, "holes": 0.292}, "r2scan_gap_at_one_k_point_ev": 2.181, "largest_force_left_ev_angstrom": 0.065, "structure_from_learned_potential": {"lattice_angstrom": [[9.567, 5.524, 0.0], [-9.567, 5.524, 0.0], [0.0, 0.0, 44.645]], "sites_fractional": [["Ga", 0.9937, 0.4954, 0.6281], ["Ga", 0.1656, 0.8315, 0.6287], ["Ga", 0.992, 0.9926, 0.6297], ["Ga", 0.1609, 0.3279, 0.6282], ["Ga", 0.3276, 0.6633, 0.6291], ["Ga", 0.3296, 0.1619, 0.6323], ["Ga", 0.4933, 0.493, 0.6293], ["Ga", 0.6606, 0.8266, 0.6286], ["Ga", 0.4964, 0.9916, 0.6255], ["Ga", 0.6592, 0.3175, 0.6258], ["Ga", 0.8239, 0.6573, 0.6267], ["Ga", 0.8322, 0.1613, 0.6272], ["N", 0.1602, 0.663, 0.6144], ["N", 0.3305, 0.9994, 0.6144], ["N", 0.1616, 0.1596, 0.616], ["N", 0.3273, 0.495, 0.6146], ["N", 0.4943, 0.824, 0.6129], ["N", 0.4939, 0.3258, 0.6154], ["N", 0.6592, 0.6576, 0.6135], ["N", 0.8298, 0.9929, 0.6139], ["N", 0.6647, 0.1561, 0.6121], ["N", 0.8263, 0.4917, 0.614], ["N", 0.9947, 0.8273, 0.6156], ["N", 0.9967, 0.3312, 0.6137], ["Ga", 0.1664, 0.6665, 0.5704], ["Ga", 0.333, 0.0008, 0.5705], ["Ga", 0.1664, 0.1656, 0.5712], ["Ga", 0.3328, 0.4998, 0.5706], ["Ga", 0.4996, 0.8317, 0.5698], ["Ga", 0.4984, 0.3323, 0.5708], ["Ga", 0.6651, 0.6653, 0.5701], ["Ga", 0.833, 0.9988, 0.5703], ["Ga", 0.6668, 0.1651, 0.5691], ["Ga", 0.8331, 0.4992, 0.5699], ["Ga", 0.9997, 0.8332, 0.5707], ["Ga", 0.9998, 0.3333, 0.57], ["N", 0.0, 0.5, 0.5559], ["N", 0.1667, 0.8333, 0.5559], ["N", 0.0, 0.0, 0.5559], ["N", 0.1667, 0.3333, 0.5559], ["N", 0.3333, 0.6667, 0.5559], ["N", 0.3333, 0.1667, 0.5559], ["N", 0.5, 0.5, 0.5559], ["N", 0.6667, 0.8333, 0.5559], ["N", 0.5, 0.0, 0.5559], ["N", 0.6667, 0.3333, 0.5559], ["N", 0.8333, 0.6667, 0.5559], ["N", 0.8333, 0.1667, 0.5559], ["Ga", 0.0, 0.5, 0.5121], ["Ga", 0.1667, 0.8333, 0.5121], ["Ga", 0.0, 0.0, 0.5121], ["Ga", 0.1667, 0.3333, 0.5121], ["Ga", 0.3333, 0.6667, 0.5121], ["Ga", 0.3333, 0.1667, 0.5121], ["Ga", 0.5, 0.5, 0.5121], ["Ga", 0.6667, 0.8333, 0.5121], ["Ga", 0.5, 0.0, 0.5121], ["Ga", 0.6667, 0.3333, 0.5121], ["Ga", 0.8333, 0.6667, 0.5121], ["Ga", 0.8333, 0.1667, 0.5121], ["N", 0.1667, 0.6667, 0.4978], ["N", 0.3333, 1.0, 0.4978], ["N", 0.1667, 0.1667, 0.4978], ["N", 0.3333, 0.5, 0.4978], ["N", 0.5, 0.8333, 0.4978], ["N", 0.5, 0.3333, 0.4978], ["N", 0.6667, 0.6667, 0.4978], ["N", 0.8333, 1.0, 0.4978], ["N", 0.6667, 0.1667, 0.4978], ["N", 0.8333, 0.5, 0.4978], ["N", 0.0, 0.8333, 0.4978], ["N", 1.0, 0.3333, 0.4978], ["Ga", 0.1667, 0.6667, 0.4539], ["Ga", 0.3333, 1.0, 0.4539], ["Ga", 0.1667, 0.1667, 0.4539], ["Ga", 0.3333, 0.5, 0.4539], ["Ga", 0.5, 0.8333, 0.4539], ["Ga", 0.5, 0.3333, 0.4539], ["Ga", 0.6667, 0.6667, 0.4539], ["Ga", 0.8333, 1.0, 0.4539], ["Ga", 0.6667, 0.1667, 0.4539], ["Ga", 0.8333, 0.5, 0.4539], ["Ga", 0.0, 0.8333, 0.4539], ["Ga", 1.0, 0.3333, 0.4539], ["N", 0.0, 0.5, 0.4396], ["N", 0.1667, 0.8333, 0.4396], ["N", 0.0, 0.0, 0.4396], ["N", 0.1667, 0.3333, 0.4396], ["N", 0.3333, 0.6667, 0.4396], ["N", 0.3333, 0.1667, 0.4396], ["N", 0.5, 0.5, 0.4396], ["N", 0.6667, 0.8333, 0.4396], ["N", 0.5, 0.0, 0.4396], ["N", 0.6667, 0.3333, 0.4396], ["N", 0.8333, 0.6667, 0.4396], ["N", 0.8333, 0.1667, 0.4396], ["Ga", 0.0, 0.5, 0.3958], ["Ga", 0.1667, 0.8333, 0.3958], ["Ga", 0.0, 0.0, 0.3958], ["Ga", 0.1667, 0.3333, 0.3958], ["Ga", 0.3333, 0.6667, 0.3958], ["Ga", 0.3333, 0.1667, 0.3958], ["Ga", 0.5, 0.5, 0.3958], ["Ga", 0.6667, 0.8333, 0.3958], ["Ga", 0.5, 0.0, 0.3958], ["Ga", 0.6667, 0.3333, 0.3958], ["Ga", 0.8333, 0.6667, 0.3958], ["Ga", 0.8333, 0.1667, 0.3958], ["N", 0.1667, 0.6667, 0.3814], ["N", 0.3333, 1.0, 0.3814], ["N", 0.1667, 0.1667, 0.3814], ["N", 0.3333, 0.5, 0.3814], ["N", 0.5, 0.8333, 0.3814], ["N", 0.5, 0.3333, 0.3814], ["N", 0.6667, 0.6667, 0.3814], ["N", 0.8333, 1.0, 0.3814], ["N", 0.6667, 0.1667, 0.3814], ["N", 0.8333, 0.5, 0.3814], ["N", 0.0, 0.8333, 0.3814], ["N", 1.0, 0.3333, 0.3814], ["H", 0.3333, 1.0, 0.3586], ["H", 0.1667, 0.1667, 0.3586], ["H", 0.3333, 0.5, 0.3586], ["H", 0.5, 0.8333, 0.3586], ["H", 0.6667, 0.6667, 0.3586], ["H", 0.6667, 0.1667, 0.3586], ["H", 0.8333, 0.5, 0.3586], ["H", 0.0, 0.8333, 0.3586], ["H", 1.0, 0.3333, 0.3586], ["Ga", 0.0086, 0.506, 0.0005], ["Ga", 0.1742, 0.84, 0.0007], ["Ga", 0.0056, 0.0084, 0.0013], ["Ga", 0.1763, 0.3459, 0.9973], ["Ga", 0.3404, 0.6749, 0.0021], ["Ga", 0.3433, 0.1739, 0.9979], ["Ga", 0.505, 0.5028, 0.9993], ["Ga", 0.6746, 0.8403, 0.0017], ["Ga", 0.5076, 0.0126, 0.0009], ["Ga", 0.6747, 0.3386, 0.9969], ["Ga", 0.8395, 0.6718, 0.0014], ["Ga", 0.8387, 0.1733, 0.0007], ["N", 0.1738, 0.6746, 0.0153], ["N", 0.3383, 0.0073, 0.0141], ["N", 0.176, 0.1764, 0.0126], ["N", 0.3412, 0.5069, 0.014], ["N", 0.5082, 0.8436, 0.0144], ["N", 0.5071, 0.3376, 0.0135], ["N", 0.6709, 0.6701, 0.0139], ["N", 0.8385, 0.0061, 0.0155], ["N", 0.674, 0.1757, 0.0146], ["N", 0.8394, 0.5048, 0.0137], ["N", 0.0057, 0.8397, 0.0142], ["N", 0.0088, 0.34, 0.0142], ["Ga", 0.1673, 0.6675, 0.0587], ["Ga", 0.334, 0.0014, 0.058], ["Ga", 0.169, 0.1691, 0.0572], ["Ga", 0.3341, 0.4999, 0.0579], ["Ga", 0.5013, 0.8351, 0.0584], ["Ga", 0.5012, 0.3335, 0.0574], ["Ga", 0.6666, 0.6665, 0.0582], ["Ga", 0.8342, 0.0012, 0.0588], ["Ga", 0.6679, 0.1685, 0.0581], ["Ga", 0.8335, 0.4996, 0.0577], ["Ga", 0.0008, 0.8342, 0.0583], ["Ga", 0.0017, 0.3343, 0.0579], ["N", 0.0, 0.5, 0.0725], ["N", 0.1667, 0.8333, 0.0725], ["N", 0.0, 0.0, 0.0725], ["N", 0.1667, 0.3333, 0.0725], ["N", 0.3333, 0.6667, 0.0725], ["N", 0.3333, 0.1667, 0.0725], ["N", 0.5, 0.5, 0.0725], ["N", 0.6667, 0.8333, 0.0725], ["N", 0.5, 0.0, 0.0725], ["N", 0.6667, 0.3333, 0.0725], ["N", 0.8333, 0.6667, 0.0725], ["N", 0.8333, 0.1667, 0.0725], ["Ga", 0.0, 0.5, 0.1163], ["Ga", 0.1667, 0.8333, 0.1163], ["Ga", 0.0, 0.0, 0.1163], ["Ga", 0.1667, 0.3333, 0.1163], ["Ga", 0.3333, 0.6667, 0.1163], ["Ga", 0.3333, 0.1667, 0.1163], ["Ga", 0.5, 0.5, 0.1163], ["Ga", 0.6667, 0.8333, 0.1163], ["Ga", 0.5, 0.0, 0.1163], ["Ga", 0.6667, 0.3333, 0.1163], ["Ga", 0.8333, 0.6667, 0.1163], ["Ga", 0.8333, 0.1667, 0.1163], ["N", 0.1667, 0.6667, 0.1307], ["N", 0.3333, 1.0, 0.1307], ["N", 0.1667, 0.1667, 0.1307], ["N", 0.3333, 0.5, 0.1307], ["N", 0.5, 0.8333, 0.1307], ["N", 0.5, 0.3333, 0.1307], ["N", 0.6667, 0.6667, 0.1307], ["N", 0.8333, 1.0, 0.1307], ["N", 0.6667, 0.1667, 0.1307], ["N", 0.8333, 0.5, 0.1307], ["N", 0.0, 0.8333, 0.1307], ["N", 1.0, 0.3333, 0.1307], ["Ga", 0.1667, 0.6667, 0.1745], ["Ga", 0.3333, 1.0, 0.1745], ["Ga", 0.1667, 0.1667, 0.1745], ["Ga", 0.3333, 0.5, 0.1745], ["Ga", 0.5, 0.8333, 0.1745], ["Ga", 0.5, 0.3333, 0.1745], ["Ga", 0.6667, 0.6667, 0.1745], ["Ga", 0.8333, 1.0, 0.1745], ["Ga", 0.6667, 0.1667, 0.1745], ["Ga", 0.8333, 0.5, 0.1745], ["Ga", 0.0, 0.8333, 0.1745], ["Ga", 1.0, 0.3333, 0.1745], ["N", 0.0, 0.5, 0.1889], ["N", 0.1667, 0.8333, 0.1889], ["N", 0.0, 0.0, 0.1889], ["N", 0.1667, 0.3333, 0.1889], ["N", 0.3333, 0.6667, 0.1889], ["N", 0.3333, 0.1667, 0.1889], ["N", 0.5, 0.5, 0.1889], ["N", 0.6667, 0.8333, 0.1889], ["N", 0.5, 0.0, 0.1889], ["N", 0.6667, 0.3333, 0.1889], ["N", 0.8333, 0.6667, 0.1889], ["N", 0.8333, 0.1667, 0.1889], ["Ga", 0.0, 0.5, 0.2327], ["Ga", 0.1667, 0.8333, 0.2327], ["Ga", 0.0, 0.0, 0.2327], ["Ga", 0.1667, 0.3333, 0.2327], ["Ga", 0.3333, 0.6667, 0.2327], ["Ga", 0.3333, 0.1667, 0.2327], ["Ga", 0.5, 0.5, 0.2327], ["Ga", 0.6667, 0.8333, 0.2327], ["Ga", 0.5, 0.0, 0.2327], ["Ga", 0.6667, 0.3333, 0.2327], ["Ga", 0.8333, 0.6667, 0.2327], ["Ga", 0.8333, 0.1667, 0.2327], ["N", 0.1667, 0.6667, 0.247], ["N", 0.3333, 1.0, 0.247], ["N", 0.1667, 0.1667, 0.247], ["N", 0.3333, 0.5, 0.247], ["N", 0.5, 0.8333, 0.247], ["N", 0.5, 0.3333, 0.247], ["N", 0.6667, 0.6667, 0.247], ["N", 0.8333, 1.0, 0.247], ["N", 0.6667, 0.1667, 0.247], ["N", 0.8333, 0.5, 0.247], ["N", 0.0, 0.8333, 0.247], ["N", 1.0, 0.3333, 0.247], ["H", 0.3333, 1.0, 0.2699], ["H", 0.1667, 0.1667, 0.2699], ["H", 0.3333, 0.5, 0.2699], ["H", 0.5, 0.8333, 0.2699], ["H", 0.6667, 0.6667, 0.2699], ["H", 0.6667, 0.1667, 0.2699], ["H", 0.8333, 0.5, 0.2699], ["H", 0.0, 0.8333, 0.2699], ["H", 1.0, 0.3333, 0.2699], ["O", 0.4813, 0.8811, 0.7824], ["N", 0.3531, 0.8926, 0.8344], ["Hf", 0.4804, 0.6544, 0.6934], ["O", 0.1722, 0.8478, 0.9584], ["Hf", 0.8393, 0.8519, 0.9332], ["O", 0.4579, 0.7868, 0.7232], ["O", 0.1667, 0.6061, 0.7941], ["Hf", 0.7793, 0.6647, 0.8118], ["O", 0.4163, 0.3231, 0.7562], ["O", 0.9855, 0.3027, 0.9009], ["Sc", 0.3423, 0.335, 0.9307], ["N", 0.1664, 0.154, 0.7237], ["O", 0.6299, 0.0288, 0.908], ["O", 0.8433, 0.152, 0.6683], ["Hf", 0.6515, 0.3777, 0.8577], ["O", 0.5085, 0.1962, 0.8404], ["O", 0.853, 0.8332, 0.8425], ["O", 0.749, 0.2881, 0.7224], ["N", 0.0137, 0.8525, 0.9079], ["Hf", 0.4085, 0.9905, 0.7595], ["Hf", 0.0308, 0.7085, 0.7452], ["O", 0.7417, 0.2876, 0.8886], ["O", 0.5489, 0.3535, 0.9018], ["Sc", 0.8008, 0.1309, 0.8814], ["Hf", 0.4493, 0.4547, 0.801], ["O", 0.3366, 0.5118, 0.8341], ["Hf", 0.9553, 0.5067, 0.8112], ["O", 0.6814, 0.8423, 0.9593], ["O", 0.5, 0.0422, 0.7202], ["Hf", 0.9897, 0.1617, 0.6994], ["O", 0.1708, 0.1485, 0.9156], ["O", 0.8435, 0.6813, 0.9579], ["O", 0.9743, 0.8345, 0.7223], ["N", 0.1519, 0.3282, 0.785], ["Hf", 0.1995, 0.1733, 0.7709], ["O", 0.0445, 0.5413, 0.9602], ["O", 0.3575, 0.1741, 0.9552], ["Hf", 0.1456, 0.4884, 0.694], ["O", 0.6592, 0.0329, 0.8492], ["N", 0.0322, 0.3304, 0.7269], ["Hf", 0.7994, 0.7809, 0.6946], ["O", 0.8063, 0.6308, 0.6697], ["O", 0.8422, 0.5578, 0.7299], ["N", 0.5969, 0.5245, 0.8391], ["Hf", 0.0103, 0.1973, 0.9373], ["O", 0.3125, 0.2535, 0.8125], ["Hf", 0.6728, 0.5044, 0.9334], ["N", 0.1916, 0.3678, 0.9536], ["O", 0.5005, 0.9786, 0.6665], ["Hf", 0.6449, 0.3719, 0.7524], ["O", 0.9813, 0.9774, 0.6743], ["Sc", 0.5039, 0.6068, 0.8716], ["Sc", 0.6424, 0.1383, 0.8142], ["Hf", 0.4706, 0.9126, 0.8727], ["O", 0.1377, 0.9736, 0.8516], ["O", 0.8874, 0.0253, 0.9051], ["O", 0.9525, 0.6795, 0.7879], ["Hf", 0.5799, 0.1822, 0.925], ["O", 0.8556, 0.5524, 0.9063], ["O", 0.2758, 0.0323, 0.7842], ["Hf", 0.3091, 0.0525, 0.8288], ["O", 0.5099, 0.4889, 0.9571], ["N", 0.8745, 0.5753, 0.8461], ["O", 0.3112, 0.162, 0.6746], ["Hf", 0.872, 0.7198, 0.8774], ["N", 0.3134, 0.6649, 0.6718], ["O", 0.6712, 0.2835, 0.6661], ["N", 0.3168, 0.4831, 0.7187], ["O", 0.1906, 0.8592, 0.6701], ["Hf", 0.2532, 0.5664, 0.9278], ["O", 0.8042, 0.069, 0.7238], ["Hf", 0.3661, 0.7213, 0.8139], ["O", 0.5827, 0.3895, 0.7113], ["Sc", 0.2334, 0.0071, 0.9284], ["O", 0.7263, 0.8006, 0.7911], ["O", 0.4204, 0.7604, 0.9048], ["O", 0.8567, 0.4008, 0.7741], ["O", 0.1322, 0.3195, 0.6701], ["O", 0.3613, 0.6974, 0.9608], ["Hf", 0.1557, 0.9844, 0.7007], ["O", 0.0164, 0.0284, 0.7888], ["Hf", 0.1524, 0.333, 0.8324], ["O", 0.6478, 0.6999, 0.725], ["Hf", 0.7886, 0.4543, 0.6904], ["N", 0.2323, 0.8881, 0.7308], ["O", 0.9765, 0.4896, 0.6711], ["Hf", 0.9598, 0.4587, 0.8829], ["N", 0.7043, 0.6909, 0.9022], ["Sc", 0.668, 0.1175, 0.692], ["O", 0.9511, 0.1278, 0.8469], ["O", 0.1366, 0.6082, 0.7301], ["Hf", 0.3512, 0.8528, 0.696], ["Hf", 0.0636, 0.0663, 0.8764], ["O", 0.7916, 0.1094, 0.7902], ["O", 0.516, 0.0277, 0.9591], ["Hf", 0.8556, 0.9885, 0.8115], ["Hf", 0.3719, 0.3322, 0.7072], ["O", 0.9887, 0.0131, 0.9598], ["O", 0.462, 0.478, 0.6707], ["N", 0.1236, 0.6143, 0.9037], ["N", 0.6773, 0.3445, 0.9548], ["Sc", 0.5758, 0.7767, 0.7585], ["O", 0.3587, 0.4932, 0.9035], ["N", 0.6598, 0.7987, 0.6695], ["O", 0.4984, 0.7621, 0.8493], ["N", 0.4195, 0.6089, 0.7795], ["Hf", 0.0288, 0.6786, 0.9345], ["Hf", 0.8598, 0.2392, 0.7519], ["O", 0.8551, 0.1797, 0.96], ["O", 0.3938, 0.0317, 0.9014], ["O", 0.6492, 0.5111, 0.7822], ["O", 0.0448, 0.4367, 0.8434], ["Sc", 0.5302, 0.8695, 0.9408], ["Hf", 0.2202, 0.5, 0.7587], ["O", 0.5704, 0.1826, 0.7741], ["O", 0.7706, 0.3267, 0.8286], ["O", 0.2088, 0.2526, 0.8644]]}, "structure_after_r2scan": {"lattice_angstrom": [[9.567, 5.524, 0.0], [-9.567, 5.524, 0.0], [0.0, 0.0, 44.645]], "sites_fractional": [["Ga", 0.993, 0.4952, 0.6282], ["Ga", 0.165, 0.8313, 0.6289], ["Ga", 0.9911, 0.9921, 0.6301], ["Ga", 0.1599, 0.3276, 0.6285], ["Ga", 0.3267, 0.6626, 0.6294], ["Ga", 0.3284, 0.1612, 0.6323], ["Ga", 0.4922, 0.4925, 0.6294], ["Ga", 0.66, 0.8256, 0.6291], ["Ga", 0.4955, 0.991, 0.6256], ["Ga", 0.6587, 0.3178, 0.6259], ["Ga", 0.823, 0.657, 0.627], ["Ga", 0.8314, 0.1609, 0.6273], ["N", 0.1595, 0.6628, 0.6144], ["N", 0.3299, 0.9991, 0.6143], ["N", 0.1605, 0.1593, 0.6161], ["N", 0.3261, 0.4942, 0.6145], ["N", 0.4937, 0.8236, 0.613], ["N", 0.4931, 0.3254, 0.6153], ["N", 0.6585, 0.6566, 0.6135], ["N", 0.8294, 0.9926, 0.614], ["N", 0.6639, 0.156, 0.6121], ["N", 0.826, 0.4918, 0.6139], ["N", 0.994, 0.8271, 0.6156], ["N", 0.996, 0.3311, 0.6138], ["Ga", 0.1663, 0.6665, 0.5706], ["Ga", 0.3329, 0.0009, 0.5706], ["Ga", 0.1661, 0.1656, 0.5714], ["Ga", 0.3326, 0.4998, 0.5708], ["Ga", 0.4995, 0.8315, 0.57], ["Ga", 0.4981, 0.3323, 0.571], ["Ga", 0.665, 0.6653, 0.5703], ["Ga", 0.8329, 0.9986, 0.5705], ["Ga", 0.6667, 0.165, 0.5693], ["Ga", 0.8329, 0.4993, 0.57], ["Ga", 0.9996, 0.8331, 0.5709], ["Ga", 0.9998, 0.3334, 0.5702], ["N", 0.0, 0.5, 0.5559], ["N", 0.1667, 0.8333, 0.5559], ["N", 0.0, 0.0, 0.5559], ["N", 0.1667, 0.3333, 0.5559], ["N", 0.3333, 0.6667, 0.5559], ["N", 0.3333, 0.1667, 0.5559], ["N", 0.5, 0.5, 0.5559], ["N", 0.6667, 0.8333, 0.5559], ["N", 0.5, 0.0, 0.5559], ["N", 0.6667, 0.3333, 0.5559], ["N", 0.8333, 0.6667, 0.5559], ["N", 0.8333, 0.1667, 0.5559], ["Ga", 0.0, 0.5, 0.5121], ["Ga", 0.1667, 0.8333, 0.5121], ["Ga", 0.0, 0.0, 0.5121], ["Ga", 0.1667, 0.3333, 0.5121], ["Ga", 0.3333, 0.6667, 0.5121], ["Ga", 0.3333, 0.1667, 0.5121], ["Ga", 0.5, 0.5, 0.5121], ["Ga", 0.6667, 0.8333, 0.5121], ["Ga", 0.5, 0.0, 0.5121], ["Ga", 0.6667, 0.3333, 0.5121], ["Ga", 0.8333, 0.6667, 0.5121], ["Ga", 0.8333, 0.1667, 0.5121], ["N", 0.1667, 0.6667, 0.4978], ["N", 0.3333, 1.0, 0.4978], ["N", 0.1667, 0.1667, 0.4978], ["N", 0.3333, 0.5, 0.4978], ["N", 0.5, 0.8333, 0.4978], ["N", 0.5, 0.3333, 0.4978], ["N", 0.6667, 0.6667, 0.4978], ["N", 0.8333, 1.0, 0.4978], ["N", 0.6667, 0.1667, 0.4978], ["N", 0.8333, 0.5, 0.4978], ["N", 0.0, 0.8333, 0.4978], ["N", 1.0, 0.3333, 0.4978], ["Ga", 0.1667, 0.6667, 0.4539], ["Ga", 0.3333, 1.0, 0.4539], ["Ga", 0.1667, 0.1667, 0.4539], ["Ga", 0.3333, 0.5, 0.4539], ["Ga", 0.5, 0.8333, 0.4539], ["Ga", 0.5, 0.3333, 0.4539], ["Ga", 0.6667, 0.6667, 0.4539], ["Ga", 0.8333, 1.0, 0.4539], ["Ga", 0.6667, 0.1667, 0.4539], ["Ga", 0.8333, 0.5, 0.4539], ["Ga", 0.0, 0.8333, 0.4539], ["Ga", 1.0, 0.3333, 0.4539], ["N", 0.0, 0.5, 0.4396], ["N", 0.1667, 0.8333, 0.4396], ["N", 0.0, 0.0, 0.4396], ["N", 0.1667, 0.3333, 0.4396], ["N", 0.3333, 0.6667, 0.4396], ["N", 0.3333, 0.1667, 0.4396], ["N", 0.5, 0.5, 0.4396], ["N", 0.6667, 0.8333, 0.4396], ["N", 0.5, 0.0, 0.4396], ["N", 0.6667, 0.3333, 0.4396], ["N", 0.8333, 0.6667, 0.4396], ["N", 0.8333, 0.1667, 0.4396], ["Ga", 0.0, 0.5, 0.3958], ["Ga", 0.1667, 0.8333, 0.3958], ["Ga", 0.0, 0.0, 0.3958], ["Ga", 0.1667, 0.3333, 0.3958], ["Ga", 0.3333, 0.6667, 0.3958], ["Ga", 0.3333, 0.1667, 0.3958], ["Ga", 0.5, 0.5, 0.3958], ["Ga", 0.6667, 0.8333, 0.3958], ["Ga", 0.5, 0.0, 0.3958], ["Ga", 0.6667, 0.3333, 0.3958], ["Ga", 0.8333, 0.6667, 0.3958], ["Ga", 0.8333, 0.1667, 0.3958], ["N", 0.1667, 0.6667, 0.3814], ["N", 0.3333, 1.0, 0.3814], ["N", 0.1667, 0.1667, 0.3814], ["N", 0.3333, 0.5, 0.3814], ["N", 0.5, 0.8333, 0.3814], ["N", 0.5, 0.3333, 0.3814], ["N", 0.6667, 0.6667, 0.3814], ["N", 0.8333, 1.0, 0.3814], ["N", 0.6667, 0.1667, 0.3814], ["N", 0.8333, 0.5, 0.3814], ["N", 0.0, 0.8333, 0.3814], ["N", 1.0, 0.3333, 0.3814], ["H", 0.3333, 1.0, 0.3586], ["H", 0.1667, 0.1667, 0.3586], ["H", 0.3333, 0.5, 0.3586], ["H", 0.5, 0.8333, 0.3586], ["H", 0.6667, 0.6667, 0.3586], ["H", 0.6667, 0.1667, 0.3586], ["H", 0.8333, 0.5, 0.3586], ["H", 0.0, 0.8333, 0.3586], ["H", 1.0, 0.3333, 0.3586], ["Ga", 0.0081, 0.5067, 0.0006], ["Ga", 0.1738, 0.8402, 0.0007], ["Ga", 0.0047, 0.0083, 0.0011], ["Ga", 0.1752, 0.346, 0.9973], ["Ga", 0.3397, 0.6749, 0.002], ["Ga", 0.3416, 0.1739, 0.9981], ["Ga", 0.5043, 0.5028, 0.9993], ["Ga", 0.6737, 0.8402, 0.0016], ["Ga", 0.5071, 0.0129, 0.0009], ["Ga", 0.6736, 0.3388, 0.9967], ["Ga", 0.8387, 0.6719, 0.0013], ["Ga", 0.8383, 0.1737, 0.0009], ["N", 0.1739, 0.6753, 0.0154], ["N", 0.3379, 0.0074, 0.0142], ["N", 0.1745, 0.1762, 0.0129], ["N", 0.3408, 0.5073, 0.0141], ["N", 0.5077, 0.8438, 0.0144], ["N", 0.5061, 0.3378, 0.0137], ["N", 0.6703, 0.6703, 0.014], ["N", 0.8379, 0.0059, 0.0155], ["N", 0.6735, 0.176, 0.0147], ["N", 0.839, 0.5053, 0.0138], ["N", 0.0052, 0.8399, 0.0142], ["N", 0.0082, 0.3407, 0.0144], ["Ga", 0.1672, 0.6676, 0.0586], ["Ga", 0.3339, 0.0014, 0.058], ["Ga", 0.1687, 0.1689, 0.0572], ["Ga", 0.3339, 0.4999, 0.0578], ["Ga", 0.5011, 0.8352, 0.0583], ["Ga", 0.5011, 0.3335, 0.0573], ["Ga", 0.6665, 0.6664, 0.0581], ["Ga", 0.834, 0.0011, 0.0586], ["Ga", 0.6679, 0.1687, 0.058], ["Ga", 0.8333, 0.4995, 0.0576], ["Ga", 0.0007, 0.8342, 0.0582], ["Ga", 0.0017, 0.3344, 0.0579], ["N", 0.0, 0.5, 0.0725], ["N", 0.1667, 0.8333, 0.0725], ["N", 0.0, 0.0, 0.0725], ["N", 0.1667, 0.3333, 0.0725], ["N", 0.3333, 0.6667, 0.0725], ["N", 0.3333, 0.1667, 0.0725], ["N", 0.5, 0.5, 0.0725], ["N", 0.6667, 0.8333, 0.0725], ["N", 0.5, 0.0, 0.0725], ["N", 0.6667, 0.3333, 0.0725], ["N", 0.8333, 0.6667, 0.0725], ["N", 0.8333, 0.1667, 0.0725], ["Ga", 0.0, 0.5, 0.1163], ["Ga", 0.1667, 0.8333, 0.1163], ["Ga", 0.0, 0.0, 0.1163], ["Ga", 0.1667, 0.3333, 0.1163], ["Ga", 0.3333, 0.6667, 0.1163], ["Ga", 0.3333, 0.1667, 0.1163], ["Ga", 0.5, 0.5, 0.1163], ["Ga", 0.6667, 0.8333, 0.1163], ["Ga", 0.5, 0.0, 0.1163], ["Ga", 0.6667, 0.3333, 0.1163], ["Ga", 0.8333, 0.6667, 0.1163], ["Ga", 0.8333, 0.1667, 0.1163], ["N", 0.1667, 0.6667, 0.1307], ["N", 0.3333, 1.0, 0.1307], ["N", 0.1667, 0.1667, 0.1307], ["N", 0.3333, 0.5, 0.1307], ["N", 0.5, 0.8333, 0.1307], ["N", 0.5, 0.3333, 0.1307], ["N", 0.6667, 0.6667, 0.1307], ["N", 0.8333, 1.0, 0.1307], ["N", 0.6667, 0.1667, 0.1307], ["N", 0.8333, 0.5, 0.1307], ["N", 0.0, 0.8333, 0.1307], ["N", 1.0, 0.3333, 0.1307], ["Ga", 0.1667, 0.6667, 0.1745], ["Ga", 0.3333, 1.0, 0.1745], ["Ga", 0.1667, 0.1667, 0.1745], ["Ga", 0.3333, 0.5, 0.1745], ["Ga", 0.5, 0.8333, 0.1745], ["Ga", 0.5, 0.3333, 0.1745], ["Ga", 0.6667, 0.6667, 0.1745], ["Ga", 0.8333, 1.0, 0.1745], ["Ga", 0.6667, 0.1667, 0.1745], ["Ga", 0.8333, 0.5, 0.1745], ["Ga", 0.0, 0.8333, 0.1745], ["Ga", 1.0, 0.3333, 0.1745], ["N", 0.0, 0.5, 0.1889], ["N", 0.1667, 0.8333, 0.1889], ["N", 0.0, 0.0, 0.1889], ["N", 0.1667, 0.3333, 0.1889], ["N", 0.3333, 0.6667, 0.1889], ["N", 0.3333, 0.1667, 0.1889], ["N", 0.5, 0.5, 0.1889], ["N", 0.6667, 0.8333, 0.1889], ["N", 0.5, 0.0, 0.1889], ["N", 0.6667, 0.3333, 0.1889], ["N", 0.8333, 0.6667, 0.1889], ["N", 0.8333, 0.1667, 0.1889], ["Ga", 0.0, 0.5, 0.2327], ["Ga", 0.1667, 0.8333, 0.2327], ["Ga", 0.0, 0.0, 0.2327], ["Ga", 0.1667, 0.3333, 0.2327], ["Ga", 0.3333, 0.6667, 0.2327], ["Ga", 0.3333, 0.1667, 0.2327], ["Ga", 0.5, 0.5, 0.2327], ["Ga", 0.6667, 0.8333, 0.2327], ["Ga", 0.5, 0.0, 0.2327], ["Ga", 0.6667, 0.3333, 0.2327], ["Ga", 0.8333, 0.6667, 0.2327], ["Ga", 0.8333, 0.1667, 0.2327], ["N", 0.1667, 0.6667, 0.247], ["N", 0.3333, 1.0, 0.247], ["N", 0.1667, 0.1667, 0.247], ["N", 0.3333, 0.5, 0.247], ["N", 0.5, 0.8333, 0.247], ["N", 0.5, 0.3333, 0.247], ["N", 0.6667, 0.6667, 0.247], ["N", 0.8333, 1.0, 0.247], ["N", 0.6667, 0.1667, 0.247], ["N", 0.8333, 0.5, 0.247], ["N", 0.0, 0.8333, 0.247], ["N", 1.0, 0.3333, 0.247], ["H", 0.3333, 1.0, 0.2699], ["H", 0.1667, 0.1667, 0.2699], ["H", 0.3333, 0.5, 0.2699], ["H", 0.5, 0.8333, 0.2699], ["H", 0.6667, 0.6667, 0.2699], ["H", 0.6667, 0.1667, 0.2699], ["H", 0.8333, 0.5, 0.2699], ["H", 0.0, 0.8333, 0.2699], ["H", 1.0, 0.3333, 0.2699], ["O", 0.4805, 0.8815, 0.7831], ["N", 0.348, 0.8878, 0.8354], ["Hf", 0.4781, 0.6532, 0.6938], ["O", 0.1705, 0.8482, 0.9587], ["Hf", 0.8372, 0.8522, 0.9332], ["O", 0.4525, 0.784, 0.7237], ["O", 0.1648, 0.6053, 0.7943], ["Hf", 0.7733, 0.6618, 0.8117], ["O", 0.4153, 0.314, 0.7547], ["O", 0.9832, 0.3014, 0.9008], ["Sc", 0.3405, 0.335, 0.9308], ["N", 0.1649, 0.1527, 0.7237], ["O", 0.6275, 0.0278, 0.908], ["O", 0.8404, 0.1512, 0.6682], ["Hf", 0.6467, 0.3743, 0.8574], ["O", 0.5058, 0.1873, 0.8418], ["O", 0.8491, 0.831, 0.8425], ["O", 0.7449, 0.2877, 0.722], ["N", 0.012, 0.853, 0.9084], ["Hf", 0.4067, 0.9877, 0.7595], ["Hf", 0.0281, 0.7057, 0.7458], ["O", 0.7387, 0.2864, 0.8886], ["O", 0.5464, 0.3521, 0.9022], ["Sc", 0.7981, 0.1294, 0.8812], ["Hf", 0.4437, 0.4517, 0.8016], ["O", 0.3337, 0.5107, 0.8349], ["Hf", 0.9519, 0.5052, 0.8113], ["O", 0.6793, 0.8422, 0.9594], ["O", 0.4979, 0.0398, 0.7201], ["Hf", 0.9865, 0.1595, 0.6995], ["O", 0.1684, 0.1513, 0.9153], ["O", 0.8404, 0.68, 0.9582], ["O", 0.9731, 0.8328, 0.7227], ["N", 0.1659, 0.3313, 0.786], ["Hf", 0.2005, 0.1684, 0.7709], ["O", 0.0434, 0.5432, 0.9605], ["O", 0.3515, 0.1734, 0.9559], ["Hf", 0.1413, 0.4871, 0.6944], ["O", 0.6576, 0.0302, 0.8489], ["N", 0.029, 0.326, 0.7274], ["Hf", 0.798, 0.7788, 0.6952], ["O", 0.8064, 0.6307, 0.6696], ["O", 0.8394, 0.5572, 0.7301], ["N", 0.5913, 0.5215, 0.839], ["Hf", 0.0085, 0.1974, 0.9369], ["O", 0.3187, 0.2484, 0.8123], ["Hf", 0.6714, 0.5044, 0.9331], ["N", 0.1898, 0.3669, 0.954], ["O", 0.499, 0.9778, 0.6664], ["Hf", 0.6366, 0.3696, 0.752], ["O", 0.9791, 0.9754, 0.6743], ["Sc", 0.5008, 0.6051, 0.8718], ["Sc", 0.6395, 0.135, 0.8139], ["Hf", 0.4685, 0.9113, 0.8728], ["O", 0.133, 0.9685, 0.8522], ["O", 0.8838, 0.0239, 0.9051], ["O", 0.9479, 0.6771, 0.7884], ["Hf", 0.577, 0.181, 0.9248], ["O", 0.8551, 0.5533, 0.9067], ["O", 0.2742, 0.0268, 0.7847], ["Hf", 0.3054, 0.0496, 0.8295], ["O", 0.5094, 0.4889, 0.9574], ["N", 0.8679, 0.5702, 0.8465], ["O", 0.3083, 0.1601, 0.6742], ["Hf", 0.8727, 0.7207, 0.8773], ["N", 0.3112, 0.6628, 0.672], ["O", 0.6706, 0.2844, 0.666], ["N", 0.3162, 0.4817, 0.7191], ["O", 0.1894, 0.8586, 0.6701], ["Hf", 0.2506, 0.5665, 0.9277], ["O", 0.8009, 0.0665, 0.7234], ["Hf", 0.363, 0.7193, 0.8146], ["O", 0.5827, 0.3926, 0.7105], ["Sc", 0.2266, 0.0069, 0.9288], ["O", 0.7244, 0.7997, 0.7911], ["O", 0.4158, 0.7588, 0.905], ["O", 0.8626, 0.401, 0.7739], ["O", 0.1288, 0.3184, 0.6703], ["O", 0.3596, 0.6965, 0.9609], ["Hf", 0.1526, 0.9825, 0.701], ["O", 0.0151, 0.0293, 0.789], ["Hf", 0.1487, 0.3325, 0.8327], ["O", 0.646, 0.7005, 0.7252], ["Hf", 0.7861, 0.4539, 0.6908], ["N", 0.2301, 0.8862, 0.7306], ["O", 0.9753, 0.4894, 0.671], ["Hf", 0.956, 0.4583, 0.8832], ["N", 0.7037, 0.6898, 0.9023], ["Sc", 0.6647, 0.1172, 0.6917], ["O", 0.9489, 0.1272, 0.8469], ["O", 0.1315, 0.6045, 0.73], ["Hf", 0.3491, 0.8518, 0.696], ["Hf", 0.0615, 0.0662, 0.8761], ["O", 0.7908, 0.1081, 0.7901], ["O", 0.5155, 0.0274, 0.9593], ["Hf", 0.8531, 0.9865, 0.8115], ["Hf", 0.3683, 0.3302, 0.7071], ["O", 0.9893, 0.013, 0.9597], ["O", 0.4584, 0.4776, 0.6704], ["N", 0.121, 0.6142, 0.9036], ["N", 0.6757, 0.3441, 0.9547], ["Sc", 0.5732, 0.7766, 0.759], ["O", 0.3546, 0.4912, 0.9036], ["N", 0.6592, 0.7965, 0.6698], ["O", 0.496, 0.7613, 0.8499], ["N", 0.4179, 0.609, 0.78], ["Hf", 0.027, 0.6791, 0.9346], ["Hf", 0.8521, 0.2353, 0.7515], ["O", 0.8556, 0.1791, 0.9604], ["O", 0.3895, 0.031, 0.9025], ["O", 0.6436, 0.5068, 0.7824], ["O", 0.0388, 0.433, 0.8434], ["Sc", 0.5272, 0.8685, 0.9407], ["Hf", 0.2191, 0.4987, 0.7591], ["O", 0.5706, 0.1806, 0.7737], ["O", 0.7643, 0.3248, 0.8277], ["O", 0.2087, 0.2487, 0.8632]]}, "definitions": "The barrier for holes is the channel's valence edge less the insulator's, and that for electrons is the insulator's conduction edge less the channel's. By our own rule, the glass's valence edge passes over one filled level for every 20 anions, which in oxides usually puts it 0.2 to 0.7 eV under the highest, and with nitrogen can put it further. Its conduction edge passes over up to as many empty levels that are spread over fewer than ten atoms.", "run_times": ["r²SCAN and HSE06 on the channel's crystal (4 atoms): 11 s on 16 vCPUs (Intel Xeon).", "melt, quench and vibrations of the glass with PET-MAD, 6 runs (109 atoms): 2,616 to 2,756 s each on 4 vCPUs (AMD EPYC).", "r²SCAN relaxation of the glass in the DFT code, 6 runs (109 atoms): 191 to 831 s each on 16 vCPUs (AMD EPYC, Intel Xeon).", "levels of the glass in the DFT code, once with HSE06 and twice with dielectric-dependent PBE0, 6 runs (109 atoms): 595 to 1,064 s each on 16 vCPUs (AMD EPYC, Intel Xeon).", "melt and quench of the insulator on the channel with PET-MAD, 10 runs (285 atoms): 974 to 1,470 s each on 16 vCPUs (AMD EPYC, Intel Xeon).", "r²SCAN relaxation of the stack in the DFT code, 10 runs (375 atoms): 334 to 789 s each on 16 vCPUs (AMD EPYC, Intel Xeon)."]}